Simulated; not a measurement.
{"property": "XPS core-level shifts at a defect", "host": "diamond", "formula": "C", "space_group": "Fd-3m", "defect": "Ge on a site of C", "symbol": "Ge_C(0)", "charge": 0, "series": ["Core-level shifts of the host's atoms around a guest on a site of C in diamond"], "method": "Every value is calculated by DFT, and not measured, in the plane-wave PAW program VASP 6.6.1. The cell has 216 sites, on a lattice from r²SCAN in our DFT code, with one mean-value k-point, a cutoff of 410 eV, a finer grid for the density than usual and the PAW files C and Ge_d_GW. The start is the lowest state of this charge in an earlier search of many sites, shapes and spins, in r²SCAN and HSE06. Its relaxation is in the meta-GGA r²SCAN, as a closed shell. That state's bonds, charges and core levels are used to choose at most three atoms, within 5.5 Å of the defect. On that structure, r²SCAN, the screened hybrid HSE06 and the GGA PBEsol give each one's binding energy as the difference of two total energies (ΔSCF), without and with a whole core hole. Its electron leaves the cell, the valence electrons relax, and the atoms and the other core electrons are held. The hole has no spin, and there is no spin–orbit coupling. Such an energy holds a constant of the PAW file, so only its shift is given, from a reference in the same supercell. Our own code aligns each cell with the perfect one by its far atoms' core levels, and takes out the potential of a charged defect's images, as Kumagai and Oba's point charges (Phys. Rev. B 89, 195205) in the crystal's calculated static permittivity. The warm-ups start from neutral atoms' density, which in a charged cell draws a harmless warning from VASP's mixer (BRMIX).", "definitions": "A positive shift is to a higher binding energy. It's that between two peaks of one sample, with one Fermi level, in the limit of few defects. A defect that moves the Fermi level also moves all the peaks together, which isn't counted. A charged defect's own potential is counted, with no screening by free carriers or by a nearby defect of the other sign. The initial-state part is from the Kohn–Sham core level in the ground state, and the screening part is the rest, which is negative where the electrons screen the hole better than at the reference. The final state is the one that an SCF with a closed shell reached, and there are no satellites, widths or intensities. Few atoms lie beside a dilute defect, so a shift doesn't show that its peak could be seen. A small v is a vacancy.", "lab_check": "This method missed its lab check, whose mark was a mean miss of 25%. On 36 shifts of a host's atom with one or two known bonds changed, r²SCAN's mean miss was 0.63 eV, or 56% of the measured shifts' mean size (59% in HSE06 and 52% in PBEsol). Of the 34 that were measured at 0.3 eV or more, it gave 33 the right sign and 1 almost no shift, but it gave the smaller shift of Si–H in silicon the wrong sign. All are lines of O, C, Si, Ge or As, so no metal's line was checked, and none was measured at a lone defect in a bulk crystal. They are of the same bond at a surface, at an interface or in a film, where its strain, screening and charge differ. Our shift was too large in 13 of the 14 where our defect was charged (mostly O–H), and too small in 15 of the 22 where it was neutral. On 6 shifts between two forms of a guest, mostly in heavily doped or implanted samples, r²SCAN's mean miss was 2.55 eV (89%), with every sign right. Most of that miss is from two shifts in SiO₂ between forms of opposite charge, which it made about 2.5 times too large.", "known_error": "In our tests in r²SCAN, a cell about twice as large moved 35 shifts at 16 charged defects by a mean 0.02 eV (1.5% of their mean size) and at most 0.08, and 12 shifts at 6 neutral ones by a mean 0.04 eV (6%) and at most 0.15, at a deep defect in silicon. A cutoff of 600 eV with harder PAW files for the light elements moved 20 shifts by a mean 0.01 eV (0.7%). Like atoms' core levels in the perfect cells differ by up to 0.04 eV, and mostly by under 0.01, so a shift of under 0.1 eV means little. Searching 61 defects again, with three times the random moves, found a lower state at 7 of their 183 stable charges (4%).", "notes": ["Ge's own line isn't given, as this defect is the reference for Ge's other forms in this crystal.", "With one k-point, atoms that should be alike beside a deep defect in silicon can differ in their places and shifts, and the most shifted of them is the one given. This host has shown the same error.", "In the lab check, r²SCAN gave this defect's C with 3 C at 1.51 Å and 1 Ge at 1.77 Å a 1s shift of -1.09 eV from the host's mean line."], "lines": [{"line": "C 1s", "atom": "C3", "which": "the C whose bonds the defect changes most, or one of several such, which is on or near a site of its own, 1.8 Å from the nearest part of the defect", "neighbours_in_r²SCAN": "3 C at 1.51 Å and 1 Ge at 1.77 Å", "against": "the line of C in the perfect crystal", "shift_eV": {"r²SCAN": -1.09, "HSE06": -1.15, "PBEsol": -1.03}, "agreement_between_methods": "The three methods agree on the sign. They span 0.12 eV, or 11% of their mean size.", "parts_in_r²SCAN_eV": {"initial_state": -1.05, "screening": -0.04}, "alignment_and_images_included_in_r²SCAN_eV": 0.06, "reference_sites_in_r²SCAN": [{"neighbours": "4 C at 1.54 Å"}]}], "structure_in_r²SCAN": {"shape": "One Ge lies on a 4-fold site of C, with 4 C at 1.77 Å.", "largest_force_eV_per_Å": 0.01, "triplet_above_the_closed_shell_at_this_structure_and_k_point_eV": 4.95, "nearest_and_most_shifted_atoms": {"columns": "atom, x, y and z (Å from the defect's middle), and initial-state shift (eV; C 1s) from its own site in the perfect crystal, or for one of the defect's own atoms from its reference", "rows": ["Ge1 0.000 0.000 0.000 –", "C2 -1.022 -1.022 -1.022 -1.05", "C3 1.022 1.022 -1.022 -1.05", "C4 1.022 -1.022 1.022 -1.05", "C5 -1.022 1.023 1.022 -1.04", "C6 -0.018 1.821 1.821 +0.07", "C7 -1.821 0.018 1.821 +0.07", "C8 -1.821 1.821 0.018 +0.07", "C9 -1.821 -1.821 -0.018 +0.07", "C10 -0.017 -1.821 -1.821 +0.07", "C11 1.821 -1.821 0.017 +0.07", "C12 1.821 -0.018 1.821 +0.07", "C13 0.018 -1.821 1.821 +0.07", "C14 -1.821 -0.018 -1.821 +0.07", "C15 1.821 1.821 -0.018 +0.07", "C16 1.821 0.018 -1.821 +0.07", "C17 2.681 -0.889 -0.890 +0.11", "C18 -0.890 -2.681 0.890 +0.11", "C19 2.681 0.890 0.890 +0.11", "C20 0.890 -2.681 -0.890 +0.11"]}, "primitive_cell_Å": ["0.0000 1.7799 -1.7799", "-1.7799 -1.7799 0.0000", "0.0000 1.7799 1.7799"], "supercell_matrix": [[-3, 0, 3], [-3, 0, -3], [-3, -6, -3]], "nearest_image_Å": 10.7}, "run_times": ["r²SCAN relaxation in VASP, with core levels and a triplet's single point (216 atoms): 306 s on 16 vCPUs (AMD EPYC).", "r²SCAN relaxation of the perfect cell in VASP, with core levels (216 atoms): 132 s on 16 vCPUs (AMD EPYC).", "r²SCAN single point in VASP, and its Bader charges in critic2 (216 atoms): 308 s on 16 vCPUs (AMD EPYC).", "r²SCAN single points without a core hole and with each, in VASP, from a semilocal warm-up, 2 runs (216 atoms): 195 to 261 s each on 16 vCPUs (AMD EPYC).", "HSE06 single point without a core hole, in VASP, from a semilocal warm-up, 2 runs (216 atoms): 305 to 361 s each on 16 vCPUs (AMD EPYC, Intel Xeon).", "HSE06 single point with a core hole, in VASP, from a semilocal warm-up, 2 runs (216 atoms): 361 to 672 s each on 16 vCPUs (AMD EPYC).", "PBEsol single points without a core hole and with each, in VASP, from a semilocal warm-up, 2 runs (216 atoms): 130 to 159 s each on 16 vCPUs (AMD EPYC).", "PBEsol single point without a core hole, in VASP, from a semilocal warm-up (216 atoms): 38 s on 16 vCPUs (Intel Xeon)."]}